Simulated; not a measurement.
{"formula": "Zn3Sn2O7", "space_group": "Cmc2_1", "property": "effective masses", "method": {"name": "r²SCAN without spin–orbit coupling or phonons, as the bare bands' conductivity masses, averaged over each edge's carriers at 300 K", "program": "The DFT code and BoltzTraP2 26.3.1", "known_error": "In our tests against HSE06 with spin–orbit coupling, r²SCAN's mean masses were 8% off for the electrons of 12 semiconductors and 13% off for the holes of nine, which were mostly too light."}, "notes": ["A carrier's mass is the harmonic mean over directions.", "The distance to the next band is the least at one k-point, among the states within 0.1 eV of the edge.", "The remaining notes are on the crystal's structure and ground state.", "The gap of an oxide of Zn, Cd, In or tetravalent Sn in r²SCAN is often half the real one."], "values": {"electron_mass_mₑ": 0.22, "electron_masses_by_direction_mₑ": {"along a": 0.21, "along c": 0.22, "along b": 0.23}, "electron_density_of_states_mass_mₑ": 0.21, "effective_density_of_conduction_states_at_300_K_per_cm3": 2.5e+18, "conduction_bottom_at": "Γ", "distance_to_the_next_conduction_band_eV": 2.73, "hole_mass_mₑ": 2.7, "hole_masses_by_direction_mₑ": {"along a": 1.2, "along c": 5.5, "along b": 7.3}, "hole_density_of_states_mass_mₑ": 4.2, "effective_density_of_valence_states_at_300_K_per_cm3": 2.2e+20, "valence_top_at": "Γ", "distance_to_the_next_valence_band_eV": 0.01}, "structure": {"cell": {"a": 18.785, "b": 5.327, "c": 5.312}, "sites": [["Zn", "4a", 0, 0.2465, 0], ["Zn", "8b", 0.2045, 0.2764, 0.0667], ["Sn", "8b", 0.1038, 0.2473, 0.5294], ["O", "4a", 0, 0.1204, 0.6242], ["O", "8b", 0.0745, 0.4185, 0.2014], ["O", "8b", 0.1358, 0.0826, 0.8558], ["O", "8b", 0.2056, 0.3692, 0.4386]], "relaxed_in": "r²SCAN", "starting_structure": "a calculated one from the Alexandria database"}, "ground_state": {"method": "r²SCAN", "program": "dft", "energy_above_hull_meV_per_atom": 55, "magnetic_order": "none"}, "run_times": {"this_property": ["r²SCAN single point with band energies, 6 runs (24 atoms, 36 k-points): from 12 s (bands at 48 k-points) to 56 s (bands at 320 k-points) on 16 vCPUs (AMD EPYC), summing to 3.6 min.", "BoltzTraP2, band interpolation and Boltzmann transport (24 atoms, 8 bands, 569 irreducible k-points): 21 s on 4 vCPUs (AMD EPYC).", "Together these used 60 vCPU-minutes."]}}